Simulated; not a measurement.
{"property": "adsorption energy", "adsorbate": "CHF3", "adsorbate_name": "trifluoromethane", "adsorbate_formula": "CHF3", "surface": "bare Cu(100)", "series": ["Adsorption of the fluoromethanes on bare Cu(100), changing the number of F", "Adsorption of compounds of C on bare Cu(100), changing the ligands"], "definition": "The energy of the slab with one adsorbate, less those of the relaxed clean slab and the free adsorbate, so that a negative one means binding. It has no zero-point, thermal or spin–orbit term.", "method": "Plane-wave PAW DFT, with a dipole correction and Gaussian smearing of 0.2 eV, extrapolated to none. r²SCAN+rVV10 relaxed the slabs at a cutoff of 570 eV with a shifted 2×2 mesh, and their energies are single points with a shifted 4×4 mesh. rev-vdW-DF2 and vdW-DF2 each relaxed the lowest structure and its references again, with no search of its own (so a looser form may be lower in it) and with the slab scaled to its own lattice, at 510 eV (570 for vdW-DF2). The free adsorbate is in a box, at Γ with 0.01 eV of smearing. The DFT code's cutoffs are the middle of a smooth edge, and its single points have its search for lower electronic states. The slab's runs have no spin.", "slab": "The slab was cut from the bulk crystal, with 4 atomic layers. The lowest 2 are held at the bulk's places. Its cell has 64 Cu, and one adsorbate on one side, which is 0.99 per nm².", "search": "The learned potential PET-MAD with D3 and another learned potential proposed poses from 208 starts and 48 further moves. DFT took a few steps in 10 trials, and went on to relax 4. The search was for the whole molecule, and didn't look for its reactions, whose products may lie much lower. Starts were put in contact, so a barrier may lie between the gas and a structure here.", "known_errors": "Against 16 measured energies of NH₃ and small organic molecules on Cu, Ag, Au and Pt, r²SCAN+rVV10 failed our check. It missed them by 0.22 eV on average (31% of their mean), always binding too strongly, and changes between like cases by 0.22 eV (42%). The other methods' errors in the energies were 11% in rev-vdW-DF2, 34% in vdW-DF2 and 55% in RPBE (4 cases). None of those adsorbates had F. Against the RPA on its own structures, on Cu, Ru, Mo and TiN, r²SCAN+rVV10 bound molecules more strongly by 0.42 eV on average (44%, in 38 cases), and atoms and radicals by 0.45 eV (12%, in 17). rev-vdW-DF2 did so by 21% and 13%. In 70 random cases, two searches that were at least as thorough as this one differed by over 0.05 eV in five (by up to 1.2 eV, or about 50%), and in a sixth only one of them found a minimum with the molecule whole. So a lower structure is missed in a few per cent or more. In 25 cases, 1.3 to 2 times the area moved the energy by 0.02 eV on average (1%), and 0.19 at most. On ten metallic faces two more held layers moved CO's and O's energies by 0.06 eV on average (2%), and by 0.13 at most.", "adsorption_energy_eV": {"r²SCAN+rVV10": -0.25, "rev-vdW-DF2": -0.16, "vdW-DF2": -0.17}, "agreement": "The 3 functionals agree on the sign. They span 0.09 eV, or 36% of r²SCAN+rVV10's value.", "in_r²SCAN+rVV10": {"geometry": {"about": "A bond here is a distance within 0.4 Å of the sum of two covalent radii, or 0.3 Å with H.", "binding": "No atom of it is within bonding distance of the surface, and it has no ordinary hydrogen bond.", "pair_that_comes_nearest_to_a_bond_ang": {"adsorbate F to surface Cu": 2.95}, "height_of_its_lowest_F_over_the_outermost_Cu_ang": 2.95, "its_most_changed_bonds_free_and_adsorbed_ang": {"C–F": [[1.338, 1.344], [1.338, 1.344], [1.339, 1.333]], "C–H": [[1.091, 1.093]]}, "largest_move_in_the_slab_but_for_H_ang": {"Cu": 0.01}, "shortest_distance_to_its_periodic_images_ang": 7.9}, "parts_of_the_energy_eV": {"straining_the_slab": 0.0, "straining_the_adsorbate": 0.0, "joining_the_two_in_those_shapes": -0.25}, "rVV10's_term_within_the_whole_eV": -0.16, "bader_charges_e": {"net_on_the_adsorbate's_atoms": -0.05}, "dipole_of_the_free_adsorbate_debye": 1.56, "work_function_clean_and_covered_eV": [4.66, 4.75], "d_band_centre_of_the_clean_site_from_the_fermi_level_eV": {"Cu": -2.5}, "vibrations": {"about": "Harmonic and unscaled. The slab is fixed. Modes against the surface are rough, and those under 100 cm⁻¹ aren't listed.", "free_per_cm": [3102, 1376, 1375, 1133, 1128, 1125, 696, 503, 503], "adsorbed_per_cm": [3071, 1369, 1364, 1144, 1107, 1088, 691, 502, 500], "change_of_zero_point_energy_on_adsorption_eV": 0.0}, "structure": {"about": "In Å, from the slab's nearest atom, with z along the outward normal.", "cell_ang": [[10.07, 0.0, 0.0], [0.0, 10.07, 0.0], [0.0, 0.0, 22.0]], "adsorbate": ["C 0.79 -1.24 3.29", "H 1.75 -1.22 2.77", "F 0.10 -2.34 2.96", "F 0.05 -0.17 2.95", "F 0.95 -1.23 4.62"], "nearest_atoms_of_the_slab": ["Cu 0.00 0.00 0.00", "Cu 0.00 -2.53 0.00", "Cu 2.52 -0.01 -0.01", "Cu 2.52 -2.52 -0.01", "Cu -2.52 0.00 0.00", "Cu -2.52 -2.52 0.00", "Cu 0.00 2.52 0.00", "Cu 0.00 -5.04 0.00", "Cu 5.03 -0.01 0.00", "Cu 5.03 -2.52 0.00"]}}, "as_the_other_functionals_relaxed_it": {"rev-vdW-DF2": {"lattice_longer_by_percent": 1.3, "distance_from_its_F_to_Cu_ang": 3.28}, "vdW-DF2": {"lattice_longer_by_percent": 5.4, "distance_from_its_F_to_Cu_ang": 3.26}}, "orbital_levels_from_the_vacuum_eV": {"about": "An empty level within 1.2 eV of the vacuum is left out.", "r²SCAN+rVV10": {"free_adsorbate": {"highest_filled": -9.95}}}, "runs_below": "They are those on the slab with its adsorbate, and any that ran out of memory. The references' had like inputs, and are left out with their warnings. The first steps were stopped after six on purpose, which the DFT code can call a failure.", "run_times": ["relaxations with a learned potential, and not DFT (69 atoms): 20 s on one shared H100.", "search for poses with the learned potential PET-MAD-S 1.6.0 and D3 (69 atoms): 713 s on 16 vCPUs (AMD EPYC).", "r²SCAN+rVV10 first steps from several poses in the DFT code, 3 runs (69 atoms): 410 to 1,007 s each on 8 vCPUs (AMD EPYC, Intel Xeon).", "r²SCAN+rVV10 relaxation, 4 runs (69 atoms): 83 to 1,016 s each on 8 vCPUs (AMD EPYC, Intel Xeon).", "r²SCAN+rVV10 forces at displaced structures, for vibrations, in the DFT code (69 atoms): 1,378 s on 8 vCPUs (AMD EPYC).", "r²SCAN+rVV10 single point, 3 runs (69 atoms): 221 to 916 s each on 16 vCPUs (AMD EPYC, Intel Xeon).", "rev-vdW-DF2 relaxation (69 atoms): 367 s on 8 vCPUs (AMD EPYC).", "rev-vdW-DF2 single point (69 atoms): 113 s on 16 vCPUs (Intel Xeon).", "vdW-DF2 relaxation (69 atoms): 163 s on 8 vCPUs (AMD EPYC).", "vdW-DF2 single point (69 atoms): 61 s on 16 vCPUs (AMD EPYC)."]}